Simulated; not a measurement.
{"formula": "Li2HfSe2S", "space_group": "Immm", "property": "band gap", "method": {"name": "HSE06, without phonons or spin–orbit coupling, but for the values that name the coupling", "program": "dft", "known_error": "In our tests on 150 semiconductors to which it gave 1 to 4 eV, HSE06 missed the measured gap by 0.3 eV on average, and was up to about 1 eV too narrow in ionic ones."}, "notes": ["The change that spin–orbit coupling makes to the gap is from HSE06 made self-consistent with it.", "In our tests on 16 gaps under 4 eV, HSE06 with the coupling was 0.2 eV narrower than measured on average, and it can be 1 eV narrower in an ionic crystal.", "Coordinates of k are in the reciprocal axes of the conventional cell."], "structure": {"cell": {"a": 3.795, "b": 5.167, "c": 11.915}, "sites": [["Li", "4i", 0, 0, 0.3557], ["Hf", "2a", 0, 0, 0], ["Se", "4j", 0.5, 0, 0.1573], ["S", "2d", 0.5, 0, 0.5]], "relaxed_in": "r²SCAN", "starting_structure": "a calculated one, made by putting other elements into a structure from the Materials Project or the Crystallography Open Database and relaxing it with the learned potential PET-OMat"}, "values": {"band_gap_eV": 1.6, "gap_type": "indirect", "valence_top_at": "Γ", "conduction_bottom_at": "zone-boundary point k = (0, 0, 1)", "least_direct_gap_eV": 1.97, "least_direct_gap_at": "zone-boundary point k = (0, 0, 1)", "band_gap_with_spin_orbit_eV": 1.5, "least_direct_gap_with_spin_orbit_eV": 1.95}, "ground_state": {"method": "r²SCAN", "program": "dft", "energy_above_hull_meV_per_atom": 32, "band_gap_eV": 1.2, "band_gap_with_spin_orbit_eV": 1.09, "magnetic_order": "none"}, "notes_on_the_results": {"notes": ["The remaining notes are on the crystal's structure and ground state.", "The crystal's relaxation began in space group C2/m with 6 atoms in the primitive cell, and ended within 0.03 Å of the higher symmetry of space group Immm."]}, "run_times": {"this_property": ["HSE06 single point with band energies (6 atoms, 147 k-points, bands at 8 k-points): 11 s on 16 vCPUs (AMD EPYC 9R45).", "HSE06 single point (6 atoms, 32 k-points): 7 s on 16 vCPUs (AMD EPYC).", "HSE06+SOC single point (6 atoms, 32 k-points): 21 s on 16 vCPUs (AMD EPYC).", "Together these used 10 vCPU-minutes."]}}